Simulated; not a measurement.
{"material": "amorphous SiO₂/largely crystalline HfO₂ with an oxide layer of 75% Ca and 25% V", "family": "dipole layers between amorphous silica and largely crystalline hafnia", "design": {"dopant": "Ca", "codopant": "V", "share": 25}, "added_cations_1e14_per_cm2": {"Ca": 5.44, "V": 1.81}, "method": "Learned potentials made this structure. NEP89 quenched the two films, and PET-MAD relaxed them, and then, with every mass set to 25 u, melted the middle of the stack at 5000 K, held it at 3200 K for 4.5 ps, cooled it to 1400 K in 9 ps and then to 100 K, and relaxed it. r²SCAN at 500 eV (PAW, Γ point, dipole correction) then relaxed it for up to 12 steps, towards 0.12 eV/Å. Atoms tagged 0 stayed where the potentials put them, and those tagged 2 moved as one body. The undoped stacks' and crystalline oxides' values were calculated beforehand in the DFT code, with the same PAW files. A threshold shift is the vacuum step of a blank, which is the same stack with a layer of HfO₂, less this stack's.", "check_against_measurements": "This method missed its check: for six elements, differences between mean shifts were 0.32 V off, where 0.25 was allowed and predicting no change gives 0.44. That supports a large change's direction, and not its size. The other quantities are unchecked. No measured shift was compared for Ca. No measured shift was compared for V.", "limits": "There is no silicon channel, gate metal or fixed charge, and the layer was put at the interface by hand. The potentials have no explicit long-range electrostatics. PET-MAD's energies favour large dipoles more than r²SCAN's do, so it probably exaggerates differences between layers. The slab's free faces can set its gap. The melt's height is fixed by an assumed volume for each oxide, which the added thickness mostly repeats.", "note": "This is one small glass. Its step scatters from glass to glass by 0.6 to 1.2 V, depending on the layer, so only the mean of many is a prediction. A state's shares are as the DFT code divides it among the atoms, and another division would give other shares.", "zero_of_the_shifts": "The blank only adds HfO₂ to HfO₂, which should shift nothing, yet its vacuum step lies 0.26 ± 0.05 V from that of the stack with no layer, for an unknown cause. So the zero of these shifts is unsure by about that much, and those from the blank were mostly more negative than the measured ones.", "threshold_shift_of_all_cells_V": {"mean": -0.585, "standard_error": 0.078, "cells": 127, "mean_from_the_stack_with_no_layer": -0.326}, "r2SCAN": {"vacuum_step_hafnia_less_silica_eV": 1.356, "slab_gap_eV": 2.272, "highest_filled_state_shares": {"O": 0.95, "Si": 0.0, "Hf": 0.04, "Ca": 0.0, "V": 0.0}, "lowest_empty_state_shares": {"O": 0.29, "Si": 0.0, "Hf": 0.01, "Ca": 0.02, "V": 0.67}, "threshold_shift_V": -3.146, "largest_force_left_eV_per_angstrom": 0.1, "dopants": {"Ca": {"effective_coordination_number": 4.83, "oxygen_bond_angstrom": 2.348, "share_of_its_oxygens_on_Si": 0.09, "share_of_its_oxygens_on_Hf": 0.68}, "V": {"effective_coordination_number": 3.72, "oxygen_bond_angstrom": 1.702, "share_of_its_oxygens_on_Si": 0.25, "share_of_its_oxygens_on_Hf": 0.12}}, "Si_O_Si_bridges": 47, "oxygens_on_one_Si": 2, "O_O_bonds": 0}, "structure_from_the_learned_potentials": {"cell_angstrom": [10.5, 10.5, 29.0], "elements": "O O Si O Si O Si O O O O Si O Si O O Si O O O O O O Si O O O O Si O O O Si Si Si O O Si O O Si O Si O O Si Si O O Si O Si Si O Si Si O O O O O O O O O O O Si O O Si Si Hf O O Hf O Hf Hf O O O O O O Hf O Hf O O O O O Hf Hf O Hf Hf O O Hf Hf O O Hf Hf Hf O O Hf O Hf O O O O O O Hf Hf O O O Hf O Hf O O O O O O O O O O O O Hf O O O Hf Hf O Ca O O O Ca Ca V O O Ca O Ca O V O O O Ca", "tags": "1110001100010010101011111100111101111010010011000101000010111001101101012222221122122222112122221221112112112121112222121212112111211111211211211111111111111111111", "positions_angstrom": [[7.051, 2.573, 10.342], [3.405, 5.623, 9.917], [0.171, 5.544, 11.834], [10.055, 2.446, 9.016], [4.059, 4.326, 6.066], [10.076, 6.903, 7.858], [2.517, 6.688, 10.7], [7.508, 3.803, 12.528], [9.13, 8.247, 5.979], [6.52, 6.773, 7.821], [8.006, 0.011, 5.911], [4.463, 8.823, 10.683], [5.602, 4.932, 6.0], [1.937, 6.441, 5.758], [1.425, 7.425, 9.781], [5.473, 0.71, 6.648], [6.775, 5.225, 12.142], [7.048, 4.171, 8.053], [7.536, 6.647, 12.236], [9.766, 10.467, 7.764], [9.048, 0.338, 10.202], [5.671, 8.012, 10.043], [3.714, 9.506, 9.41], [3.135, 0.527, 9.364], [4.809, 3.503, 9.408], [9.95, 6.961, 11.609], [3.003, 5.303, 5.22], [2.064, 6.485, 7.383], [9.107, 0.083, 11.783], [0.448, 3.141, 15.613], [2.038, 3.441, 9.398], [5.64, 5.32, 13.307], [3.913, 1.186, 6.492], [8.501, 7.632, 11.386], [6.379, 3.824, 9.52], [4.867, 9.889, 11.846], [1.778, 5.944, 11.945], [9.46, 9.825, 6.274], [6.426, 5.094, 10.559], [7.665, 1.368, 8.106], [1.809, 9.397, 6.015], [8.13, 7.756, 9.806], [6.841, 5.403, 6.997], [6.835, 9.361, 8.024], [8.522, 9.101, 12.093], [0.559, 3.231, 10.03], [6.793, 7.977, 8.88], [0.389, 10.054, 5.49], [3.007, 0.001, 5.783], [4.361, 0.945, 11.884], [3.948, 2.685, 5.774], [3.417, 4.235, 9.087], [1.074, 7.456, 8.218], [0.328, 6.162, 5.453], [9.141, 1.09, 8.78], [9.542, 6.713, 6.331], [2.825, 1.007, 12.531], [3.537, 4.511, 7.547], [4.124, 1.351, 10.347], [4.228, 10.065, 16.438], [10.433, 4.661, 10.482], [3.166, 1.264, 7.938], [1.465, 8.93, 7.578], [0.796, 2.478, 11.456], [3.497, 7.743, 11.435], [2.218, 7.992, 5.253], [0.166, 0.149, 12.313], [7.066, 2.344, 11.964], [8.254, 5.712, 6.218], [1.706, 0.459, 10.147], [6.946, 0.243, 7.154], [1.404, 0.994, 11.669], [9.704, 8.814, 23.343], [2.7, 2.316, 21.774], [7.949, 4.72, 23.769], [7.953, 0.906, 22.254], [9.699, 2.318, 21.771], [4.451, 0.906, 22.257], [4.518, 5.202, 18.301], [7.965, 1.187, 20.068], [2.701, 7.564, 21.758], [0.952, 9.958, 23.775], [4.487, 8.961, 19.949], [7.955, 9.962, 23.775], [9.703, 5.037, 21.955], [6.203, 8.815, 23.347], [6.201, 10.291, 21.965], [0.954, 6.152, 22.237], [0.931, 8.973, 19.919], [9.329, 3.894, 17.891], [4.449, 9.962, 23.78], [9.409, 6.63, 17.985], [9.707, 7.564, 21.755], [2.703, 3.57, 23.356], [6.202, 3.573, 23.351], [7.95, 2.276, 23.726], [2.647, 2.688, 19.588], [9.701, 3.57, 23.353], [9.704, 10.291, 21.959], [6.236, 4.019, 18.117], [4.53, 10.465, 18.471], [7.895, 5.199, 18.528], [4.454, 2.274, 23.731], [4.433, 1.234, 20.095], [6.183, 7.84, 19.666], [0.952, 0.905, 22.253], [9.664, 2.607, 19.605], [7.923, 8.92, 19.84], [0.952, 7.516, 23.713], [9.712, 7.789, 19.658], [0.953, 4.714, 23.771], [2.881, 8.557, 16.432], [4.42, 3.745, 19.8], [7.133, 6.648, 15.414], [6.202, 5.038, 21.949], [7.955, 7.522, 23.708], [6.198, 2.317, 21.77], [2.704, 5.034, 21.957], [2.69, 7.809, 19.694], [7.953, 6.155, 22.235], [4.382, 6.392, 20.048], [4.454, 4.719, 23.771], [7.963, 6.414, 20.155], [2.702, 8.813, 23.345], [0.925, 1.158, 20.084], [7.911, 10.353, 18.316], [0.948, 2.271, 23.728], [3.94, 7.821, 14.956], [1.09, 9.354, 16.301], [6.14, 9.204, 18.097], [6.204, 7.567, 21.756], [2.614, 1.373, 18.019], [2.718, 9.397, 18.364], [9.691, 1.254, 18.025], [7.941, 3.744, 19.995], [6.224, 1.252, 18.124], [4.456, 7.521, 23.708], [7.309, 3.925, 15.385], [6.201, 2.601, 19.65], [2.702, 10.289, 21.962], [0.989, 6.483, 20.02], [2.865, 4.048, 17.822], [4.453, 6.153, 22.236], [0.9, 10.405, 18.45], [7.991, 9.945, 16.297], [8.861, 2.421, 16.259], [3.002, 6.911, 17.804], [9.718, 9.251, 18.198], [5.556, 1.875, 12.48], [2.822, 2.613, 16.159], [9.585, 8.261, 16.219], [0.826, 4.508, 14.685], [8.147, 1.229, 12.45], [10.324, 4.767, 13.189], [0.844, 5.241, 18.017], [6.224, 6.518, 18.142], [6.063, 8.756, 15.85], [2.449, 4.202, 14.338], [6.306, 5.218, 15.117], [0.765, 5.91, 15.596], [0.898, 3.657, 19.662], [4.847, 5.093, 15.987], [3.554, 6.113, 13.805]]}, "structure_after_r2SCAN": {"cell_angstrom": [10.5, 10.5, 29.0], "elements": "O O Si O Si O Si O O O O Si O Si O O Si O O O O O O Si O O O O Si O O O Si Si Si O O Si O O Si O Si O O Si Si O O Si O Si Si O Si Si O O O O O O O O O O O Si O O Si Si Hf O O Hf O Hf Hf O O O O O O Hf O Hf O O O O O Hf Hf O Hf Hf O O Hf Hf O O Hf Hf Hf O O Hf O Hf O O O O O O Hf Hf O O O Hf O Hf O O O O O O O O O O O O Hf O O O Hf Hf O Ca O O O Ca Ca V O O Ca O Ca O V O O O Ca", "tags": "1110001100010010101011111100111101111010010011000101000010111001101101012222221122122222112122221221112112112121112222121212112111211111211211211111111111111111111", "positions_angstrom": [[7.042, 2.638, 10.379], [3.364, 5.61, 9.932], [0.078, 5.576, 11.711], [10.055, 2.446, 9.016], [4.059, 4.326, 6.066], [10.076, 6.903, 7.858], [2.488, 6.68, 10.73], [7.227, 3.861, 12.654], [9.13, 8.247, 5.979], [6.52, 6.773, 7.821], [8.006, 0.011, 5.911], [4.428, 8.818, 10.663], [5.602, 4.932, 6.0], [1.937, 6.441, 5.758], [1.426, 7.421, 9.768], [5.473, 0.71, 6.648], [6.612, 5.328, 12.18], [7.048, 4.171, 8.053], [7.527, 6.666, 12.247], [9.766, 10.467, 7.764], [9.001, 0.354, 10.197], [5.638, 8.018, 10.008], [3.697, 9.529, 9.389], [3.1, 0.538, 9.369], [4.811, 3.52, 9.404], [9.924, 7.029, 11.519], [3.003, 5.303, 5.22], [2.064, 6.485, 7.383], [9.043, 0.136, 11.79], [-0.181, 3.133, 15.427], [2.046, 3.411, 9.347], [5.392, 5.627, 13.202], [3.913, 1.186, 6.492], [8.459, 7.673, 11.397], [6.372, 3.875, 9.542], [4.841, 9.9, 11.807], [1.684, 5.943, 11.934], [9.46, 9.825, 6.274], [6.401, 5.151, 10.56], [7.665, 1.368, 8.106], [1.809, 9.397, 6.015], [8.11, 7.785, 9.806], [6.841, 5.403, 6.997], [6.835, 9.361, 8.024], [8.455, 9.153, 12.085], [0.566, 3.259, 9.994], [6.793, 7.977, 8.88], [0.389, 10.054, 5.49], [3.007, 0.001, 5.783], [4.299, 0.942, 11.874], [3.948, 2.685, 5.774], [3.41, 4.236, 9.094], [1.074, 7.456, 8.218], [0.328, 6.162, 5.453], [9.141, 1.09, 8.78], [9.542, 6.713, 6.331], [2.769, 0.99, 12.507], [3.537, 4.511, 7.547], [4.081, 1.376, 10.342], [3.205, 10.648, 16.182], [10.457, 4.725, 10.32], [3.166, 1.264, 7.938], [1.465, 8.93, 7.578], [0.793, 2.526, 11.425], [3.45, 7.768, 11.406], [2.218, 7.992, 5.253], [0.1, 0.214, 12.295], [6.97, 2.401, 12.0], [8.254, 5.712, 6.218], [1.66, 0.478, 10.128], [6.946, 0.243, 7.154], [1.353, 1.022, 11.654], [8.838, 9.204, 23.142], [1.835, 2.706, 21.573], [7.084, 5.11, 23.569], [7.087, 1.296, 22.054], [8.833, 2.709, 21.57], [3.586, 1.296, 22.057], [3.716, 5.532, 18.106], [7.089, 1.575, 19.844], [1.835, 7.954, 21.557], [0.086, 10.348, 23.574], [3.584, 9.322, 19.697], [7.09, 10.353, 23.575], [8.837, 5.427, 21.754], [5.337, 9.205, 23.146], [5.335, 10.681, 21.764], [0.088, 6.542, 22.037], [0.066, 9.357, 19.83], [8.582, 4.236, 17.721], [3.583, 10.352, 23.579], [8.589, 6.971, 17.733], [8.842, 7.955, 21.554], [1.837, 3.96, 23.155], [5.336, 3.963, 23.15], [7.084, 2.667, 23.526], [1.864, 3.084, 19.429], [8.835, 3.961, 23.152], [8.838, 10.681, 21.758], [5.415, 4.326, 17.904], [3.607, 10.808, 18.304], [7.09, 5.538, 18.294], [3.588, 2.665, 23.53], [3.567, 1.607, 19.895], [5.326, 8.196, 19.434], [0.086, 1.295, 22.052], [8.855, 3.027, 19.444], [7.06, 9.293, 19.576], [0.086, 7.906, 23.512], [8.858, 8.132, 19.428], [0.087, 5.104, 23.57], [2.021, 8.844, 16.154], [3.611, 4.152, 19.663], [6.46, 7.539, 15.16], [5.336, 5.428, 21.749], [7.089, 7.912, 23.508], [5.332, 2.707, 21.57], [1.838, 5.425, 21.756], [1.81, 8.116, 19.465], [7.087, 6.545, 22.035], [3.526, 6.774, 19.82], [3.588, 5.109, 23.571], [7.14, 6.793, 19.92], [1.836, 9.203, 23.145], [0.028, 1.582, 19.965], [7.042, 10.768, 18.141], [0.082, 2.662, 23.527], [3.281, 8.18, 14.801], [0.237, 9.119, 15.571], [5.245, 9.561, 17.822], [5.338, 7.958, 21.556], [1.722, 1.627, 17.986], [1.739, 9.657, 18.052], [8.87, 1.617, 17.912], [7.111, 4.13, 19.789], [5.292, 1.589, 17.944], [3.59, 7.911, 23.508], [6.989, 4.9, 15.536], [5.366, 2.965, 19.463], [1.836, 10.679, 21.761], [0.131, 6.856, 19.757], [2.197, 4.246, 17.542], [3.587, 6.544, 22.035], [0.029, 10.802, 18.46], [7.153, 10.631, 16.096], [8.13, 2.753, 16.121], [2.168, 7.17, 17.557], [8.916, 9.614, 17.95], [5.48, 1.863, 12.488], [2.295, 2.444, 16.046], [8.595, 8.638, 15.982], [0.46, 4.356, 14.468], [8.087, 1.3, 12.436], [10.04, 4.722, 12.933], [0.098, 5.558, 17.745], [5.422, 6.842, 17.949], [5.177, 9.49, 15.562], [2.048, 3.897, 14.151], [5.844, 5.973, 15.022], [0.621, 5.816, 15.255], [0.126, 4.05, 19.444], [4.353, 5.644, 15.778], [2.873, 6.176, 14.168]]}, "run_times": ["melt and quench of 2 cells with the learned potential PET-MAD, 64 runs (163 atoms): 2,409 to 5,309 s each on 4 vCPUs (AMD EPYC, Intel Xeon).", "r²SCAN relaxation, 127 runs (163 atoms): 123 to 1,104 s each on 16 vCPUs (AMD EPYC, Intel Xeon).", "HSE06 single point, 4 runs (163 atoms): 705 to 958 s each on 16 vCPUs (AMD EPYC, Intel Xeon)."]}